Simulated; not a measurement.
{"formula": "La3Mg3Pt2Cu", "space_group": "P-62m", "property": "electron–phonon coupling and superconductivity", "method": {"name": "Harmonic phonons and their coupling to the electrons by linear response in r²SCAN, without spin–orbit coupling, and then the isotropic Eliashberg equations, with an assumed μ* of 0.13, the conventional value (arXiv:cond-mat/9604124), which we take at the phonons' root mean square energy", "program": "dft", "known_error": "In our tests on 39 superconductors it gave 0.3 to 5.5 times the measured transition temperature, and typically 1.3 times, on 20 its λ was typically 1.5 times the value inferred from experiment, and a few metals that hardly superconduct, or don't, got transitions of up to 12 K."}, "notes": ["The mesh of phonons stands for a supercell 12 Å wide. The electrons' smearing of 0.4 eV, with which the phonons were calculated, can hide a weak charge-density wave. For the sums over the Fermi surface, the phonons and their coupling were interpolated onto a much denser mesh.", "Spin–orbit coupling is left out, which may matter with Pt.", "Our own script gets the gap at 0 K, which is Δ and not 2Δ, from the isotropic transition by Mitrović's fit, the coherence length from that gap, and the penetration depth from λ and the plasma energy, as means over directions for a crystal without defects."], "caution": "Some of these results are doubtful; see the notes after them.", "structure": {"cell": {"a": 7.702, "c": 4.137}, "sites": [["La", "3f", 0.4193, 0, 0], ["Mg", "3g", 0.7653, 0, 0.5], ["Pt", "2d", "1/3", "2/3", 0.5], ["Cu", "1a", 0, 0, 0]], "relaxed_in": "r²SCAN", "starting_structure": "a guess, made by putting other elements into another crystal's structure, and relaxing or resizing it with learned potentials"}, "values": {"electron_phonon_coupling_lambda": 0.48, "lambda_by_the_element_that_moves": {"La": 0.21, "Mg": 0.07, "Pt": 0.15, "Cu": 0.05}, "three_lowest_branches_share_of_lambda_percent": 18, "most_strongly_coupled_share_of_the_zone_that_gives_half_of_lambda_percent": 46, "superconducting_temperature_K": 0.59, "superconducting_temperature_at_other_mu_star_K": {"0.10": 1.1, "0.16": 0.29}, "superconducting_temperature_anisotropic_K": 0.61, "superconducting_temperature_by_mcmillans_formula_K": 0.67, "superconducting_temperature_by_allen_and_dynes_formula_K": 0.69, "superconducting_gap_meV": 0.09, "london_penetration_depth_nm": 69, "coherence_length_nm": 640, "sommerfeld_coefficient_with_phonon_enhancement_mJ_per_K2_per_mol_of_formula_units": 21, "states_of_both_spins_at_fermi_level_per_eV_per_atom": 0.67, "plasma_energy_eV": 3.5, "root_mean_square_fermi_speed_1e6_m_per_s": 0.41, "coupling_weighted_logarithmic_mean_phonon_energy_meV": 10, "coupling_weighted_root_mean_square_phonon_energy_meV": 13, "lambda_times_mean_square_phonon_energy_meV2": 79, "phonon_energy_below_which_half_of_lambda_lies_meV": 9.7, "highest_phonon_energy_meV": 32}, "ground_state": {"method": "r²SCAN", "program": "dft", "energy_above_hull_meV_per_atom": 0, "magnetic_order": "none"}, "notes_on_the_results": {"notes": ["The anisotropic transition temperature is from equations that let the gap vary over the Fermi surface, and follow the density of states away from the Fermi level. At a quarter of that temperature, the middle 90% of the states at the Fermi level have gaps of 0.082 to 0.100 meV, a spread of 19% of their mean. With a transition under 1 K, that spread is unsure, and isn't among the values.", "With an eighth of the points on the mesh for the Fermi surface, λ comes out within 1%, and the transition within 0.1 K. The full mesh's density of states is within 3% of the converged one. The phonons' own mesh wasn't refined. At q = (0, 0, 0.5) and q = (0.5, 0, 0.5) in the reciprocal axes of the cell that is given, where a distortion would double the primitive cell, the phonons are merely interpolated, so an instability there could be missed."]}, "run_times": {"this_property": ["r²SCAN single point, 2 runs (9 atoms): 18 s (54 k-points) and 40 s (588 k-points) on 4 vCPUs (Intel Xeon).", "r²SCAN relaxation (9 atoms, 225 k-points, 2 steps): 26 s on 4 vCPUs (Intel Xeon).", "r²SCAN DFPT electron–phonon coupling with its ground state, Boltzmann resistivity and Eliashberg equations (9 atoms, 324 k-points, 12-point q-mesh, 6,144-point fine k- and q-mesh): 9.6 min on 60 vCPUs (Intel Xeon).", "Together these used 9.7 vCPU-hours."]}}